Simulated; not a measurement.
{"formula": "Rb3Ti2Br9", "space_group": "Cmc2_1", "property": "refractive index and optical absorption", "method": {"name": "r²SCAN+U+rVV10 by independent particles, moved to HSE06's gap, without excitons, local fields, phonons or spin–orbit coupling", "program": "dft", "known_error": "We have no test on magnets, and in our tests on 54 other crystals with direct gaps over 1.2 eV, it missed the refractive index measured below the gap by 3% on average."}, "notes": ["In a magnet one shift for all transitions is crude, and those within an ion's own shell, which colour many such crystals, are missing.", "HSE06 can hold up moments and open a false gap in a compound that is really a metal, as many with one d electron or a mixed valence are.", "The onsets share the error of HSE06's gap. In our tests on 44 magnetic insulators of 3d metals, HSE06 missed the measured gap, mostly an edge of absorption, by 0.7 eV on average, and was usually too wide.", "Coordinates of k are in the reciprocal axes of the conventional cell.", "The remaining notes are on the crystal's structure and ground state.", "In our tests on five chlorides and bromides, the gap in r²SCAN with a U was up to 1.5 eV too narrow.", "r²SCAN+U+rVV10 can choose the wrong magnetic order, or give one to a crystal that really has none.", "A U can give moments to a compound with one d electron that really has none, as it does the metal SrVO₃, and VO₂, whose ions really pair.", "With a U, an order of the d orbitals can distort a crystal far more than it really does."], "caution": "The crystal's structure or ground state is in some doubt; see the notes after the results.", "structure": {"cell": {"a": 7.363, "b": 12.902, "c": 18.626}, "sites": [["Rb", "4a", 0, 0.0068, 0], ["Rb", "4a", 0, 0.3241, 0.3219], ["Rb", "4a", 0, 0.338, 0.6792], ["Ti", "4a", 0, 0.3366, 0.094], ["Ti", "4a", 0, 0.3431, 0.9086], ["Br", "4a", 0, 0.1679, 0.1633], ["Br", "4a", 0, 0.1779, 0.836], ["Br", "4a", 0, 0.4992, 0.5047], ["Br", "8b", 0.2412, 0.2579, 0.9995], ["Br", "8b", 0.2465, 0.0869, 0.6641], ["Br", "8b", 0.2477, 0.4268, 0.8377]], "relaxed_in": "r²SCAN+U+rVV10 (U = 1.4 eV on Ti)", "starting_structure": "a calculated one from the Materials Cloud three-dimensional crystals database, as copied in the data set Massive Atomic Diversity"}, "values": {"refractive_index_at_long_wavelengths": 1.89, "electronic_permittivity": 3.57, "refractive_index_at_589_nm": 1.97, "refractive_index_at_589_nm_by_polarisation": {"along a": 1.98, "along b": 1.95, "along c": 1.99}, "birefringence_at_long_wavelengths": 0.025, "birefringence_at_589_nm": 0.044, "abbe_number": null, "onset_of_direct_absorption_at_1_per_μm_eV": 2.43, "onset_above_band_gap_eV": 0.19, "onset_of_direct_absorption_at_10_per_μm_eV": 3.79, "direct_absorption_at_589_nm_per_μm": 0, "efficiency_of_an_ideal_solar_cell_0.5_μm_thick_by_direct_absorption_percent": 9.2}, "ground_state": {"method": "r²SCAN+U+rVV10", "program": "dft", "energy_above_hull_meV_per_atom": 0, "magnetic_order": "ferromagnetic", "kind_of_order_is_decided_in_this_method": false}, "notes_on_the_results": {"notes": ["Every transition is moved up by 0.77 eV, which makes the least direct gap 2.24 eV, as in HSE06. That is also its band gap.", "The transition across r²SCAN+U+rVV10's least direct gap, at the zone-boundary point k = (0, 1, 0), is forbidden or nearly so: its Kane energy 2|p|²/m is under 0.01 eV. The first transition at that point whose mean Kane energy is 1 eV or more lies 2.20 eV higher.", "Some polarisation reaches 1 per μm at 2.39 eV, and at 2.52 eV all of them do, a spread of 0.13 eV. By axis, it is first reached at 2.43 eV along a, 2.52 eV along b and 2.39 eV along c.", "Up to 9 eV, the mean ε₂, smoothed, has peaks of 0.39 at 2.6 eV, 3.1 at 5.9 eV and 2.4 at 6.8 eV.", "The mean index rises by 0.0912 from 656 to 486 nm, for an Abbe number of 10.7, which doesn't count, since the crystal absorbs at or near those wavelengths.", "Sunlight (AM1.5G) offers 9.9 mA/cm² above the band gap of 2.24 eV, of which a film 500 nm thick on a mirror, with no reflection at its front, absorbs 5.2. With only the radiative loss of a perfect absorber with that gap, a film's efficiency would be 9.2%.", "The remaining notes are on the crystal's structure and ground state.", "The crystal's relaxation began in space group P6_3/mmc with 28 atoms in the primitive cell, and didn't keep that symmetry.", "The magnetic order is undecided, since the lowest states are too close to rank with confidence.", "The gap depends on the order: in r²SCAN+U+rVV10 and on the same k-points, another state, with opposed spins and no net moment, has a gap that is 0.07 eV wider."]}, "run_times": {"this_property": ["HSE06 single point with band energies (28 atoms, 12 k-points, bands at 5 k-points, spin-polarised): 2.9 min on 32 vCPUs (AMD EPYC).", "r²SCAN+U+rVV10 single point with independent-particle optics, 2 runs (28 atoms, 50 k-points, spin-polarised): 3.5 min (1 k-point for the optics, 65 empty bands) and 49 min (173 empty bands) on 16 vCPUs (AMD EPYC).", "Together these used 16 vCPU-hours."]}}